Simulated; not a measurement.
{"formula": "Mg2CuAuBi2", "space_group": "Pm", "property": "plasma frequency and Fermi velocity", "method": {"name": "r²SCAN", "program": "The DFT code and BoltzTraP2 26.3.1", "known_error": "In our tests on 28 metals, its plasma frequencies missed the measured ones by 13% in the median and were mostly too high, most of all in the magnets Fe and FeSn, at 1.7 and 2.6 times the measured."}, "notes": ["BoltzTraP2 interpolated the bands from 743 irreducible k-points. The sums over the Fermi surface are at 300 K, without spin–orbit coupling. The plasma frequency is Drude's, unscreened. All electrons are taken to have one mean free path λ, which isn't calculated. Correlations that make electrons heavier are left out."], "values": {"plasma_frequency_eV": 2.7, "rms_fermi_velocity_1e5_m_per_s": 6.35, "resistivity_times_mean_free_path_1e-16_ohm_m2": 45.0, "lowest_plasma_frequency_eV": 2.55, "highest_plasma_frequency_eV": 2.89, "resistivity_times_mean_free_path_along_best_axis_1e-16_ohm_m2": 39.3, "resistivity_times_mean_free_path_along_worst_axis_1e-16_ohm_m2": 48.9}, "structure": {"cell": {"a": 7.974, "b": 4.605, "c": 15.277, "beta": 100.15}, "sites": [["Mg", "1a", 0, 0, 0], ["Mg", "1a", 0.2476, 0, 0.7441], ["Mg", "1a", 0.4954, 0, 0.4904], ["Mg", "1a", 0.7468, 0, 0.2452], ["Mg", "1b", 0.0084, 0.5, 0.4966], ["Mg", "1b", 0.2562, 0.5, 0.2491], ["Mg", "1b", 0.5072, 0.5, 0.0011], ["Mg", "1b", 0.7598, 0.5, 0.7472], ["Cu", "1a", 0.0635, 0, 0.1853], ["Cu", "1a", 0.5658, 0, 0.6819], ["Cu", "1a", 0.8127, 0, 0.4321], ["Cu", "1b", 0.5657, 0.5, 0.1867], ["Au", "1a", 0.3191, 0, 0.9383], ["Au", "1b", 0.065, 0.5, 0.6814], ["Au", "1b", 0.317, 0.5, 0.433], ["Au", "1b", 0.8137, 0.5, 0.9371], ["Bi", "1a", 0.1099, 0, 0.3668], ["Bi", "1a", 0.3783, 0, 0.1315], ["Bi", "1a", 0.6238, 0, 0.8625], ["Bi", "1a", 0.8592, 0, 0.6133], ["Bi", "1b", 0.1285, 0.5, 0.8725], ["Bi", "1b", 0.3954, 0.5, 0.6262], ["Bi", "1b", 0.643, 0.5, 0.3698], ["Bi", "1b", 0.8806, 0.5, 0.1309]], "relaxed_in": "r²SCAN", "starting_structure": "a calculated one from the Open Quantum Materials Database"}, "ground_state": {"method": "r²SCAN", "program": "dft", "energy_above_hull_meV_per_atom": 45, "magnetic_order": "none"}, "notes_on_the_results": {"notes": ["The plasma frequency is 2.89 eV along a, 2.66 normal to the ab plane and 2.55 along b, with a root mean square of 2.70. On their own k-mesh, these sums have 0.16 states per eV and atom at the Fermi level.", "The resistivity times λ is 39.3 × 10⁻¹⁶ Ω m² normal to the bc plane, 48.1 along c and 48.9 along b, with a harmonic mean of 45.0."]}, "run_times": {"this_property": ["r²SCAN single point with band energies, 8 runs (24 atoms, 80 k-points): from 66 s (bands at 46 k-points) to 6.7 min (bands at 320 k-points) on 16 vCPUs (Intel Xeon), summing to 34 min.", "BoltzTraP2, band interpolation and Boltzmann transport, 4 runs (24 atoms): from 3 s (10 bands, 112 irreducible k-points) to 6 s (10 bands, 281 irreducible k-points) on 4 vCPUs (AMD EPYC), summing to 18 s.", "Together these used 9.1 vCPU-hours."]}}